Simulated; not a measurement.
{"formula": "La6Ag5Au", "space_group": "Cmmm", "property": "plasma frequency and Fermi velocity", "method": {"name": "r²SCAN", "program": "The DFT code and BoltzTraP2 26.3.1", "known_error": "In our tests on 28 metals, its plasma frequencies missed the measured ones by 13% in the median and were mostly too high, most of all in the magnets Fe and FeSn, at 1.7 and 2.6 times the measured."}, "notes": ["BoltzTraP2 interpolated the bands from 1881 irreducible k-points. The sums over the Fermi surface are at 300 K, without spin–orbit coupling. The plasma frequency is Drude's, unscreened. All electrons are taken to have one mean free path λ, which isn't calculated. Correlations that make electrons heavier are left out."], "structure": {"cell": {"a": 5.375, "b": 16.158, "c": 7.626}, "sites": [["La", "4k", 0, 0, 0.2562], ["La", "8n", 0, 0.3365, 0.2511], ["Ag", "2b", 0.5, 0, 0], ["Ag", "4i", 0, 0.1675, 0], ["Ag", "4j", 0, 0.1735, 0.5], ["Au", "2c", 0.5, 0, 0.5]], "relaxed_in": "r²SCAN", "starting_structure": "a calculated one from the Alexandria database"}, "values": {"plasma_frequency_eV": 4.4, "rms_fermi_velocity_1e5_m_per_s": 5.29, "resistivity_times_mean_free_path_1e-16_ohm_m2": 14.2, "lowest_plasma_frequency_eV": 4.18, "highest_plasma_frequency_eV": 4.58, "resistivity_times_mean_free_path_along_best_axis_1e-16_ohm_m2": 13.0, "resistivity_times_mean_free_path_along_worst_axis_1e-16_ohm_m2": 15.8}, "ground_state": {"method": "r²SCAN", "program": "dft", "energy_above_hull_meV_per_atom": 15, "magnetic_order": "none"}, "notes_on_the_results": {"notes": ["The plasma frequency is 4.58 eV along a, 4.42 along b and 4.18 along c, with a root mean square of 4.40. On their own k-mesh, these sums have 0.73 states per eV and atom at the Fermi level.", "The resistivity times λ is 13.0 × 10⁻¹⁶ Ω m² along a, 13.9 along b and 15.8 along c, with a harmonic mean of 14.2."]}, "run_times": {"this_property": ["r²SCAN single point with band energies, 11 runs (12 atoms, 144 k-points): from 13 s (bands at 50 k-points) to 54 s (bands at 627 k-points) on 16 vCPUs (AMD EPYC), summing to 7.1 min.", "BoltzTraP2, band interpolation and Boltzmann transport, 5 runs (12 atoms, 11 bands): from 3 s (50 irreducible k-points) to 20 s (1,881 irreducible k-points) on 4 vCPUs (AMD EPYC), summing to 39 s.", "Together these used 1.9 vCPU-hours."]}}